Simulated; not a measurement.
{"formula": "KLuS2", "space_group": "P6_3/mmc", "property": "band gap", "method": {"name": "HSE06, without phonons or spin–orbit coupling, but for the values that name the coupling", "program": "dft", "known_error": "In our tests on 150 semiconductors to which it gave 1 to 4 eV, HSE06 missed the measured gap by 0.3 eV on average, and was up to about 1 eV too narrow in ionic ones."}, "notes": ["HSE06's band edges were sought on its k-mesh, at points where the ground state's bands lie at or near their edges, and where its own levels pointed to a narrower gap. So a place that symmetry doesn't fix is usually taken from those bands, and is only rough.", "In our tests on 16 gaps under 4 eV, HSE06 with the coupling was 0.2 eV narrower than measured on average, and it can be 1 eV narrower in an ionic crystal.", "Coordinates of k are in the reciprocal axes of the conventional cell."], "structure": {"cell": {"a": 3.925, "c": 14.573}, "sites": [["K", "2c", "1/3", "2/3", 0.25], ["Lu", "2a", 0, 0, 0], ["S", "4f", "1/3", "2/3", 0.6001]], "relaxed_in": "r²SCAN+rVV10", "starting_structure": "a calculated one from the Alexandria database"}, "values": {"band_gap_eV": 3.31, "gap_type": "indirect", "valence_top_at": "Γ", "conduction_bottom_at": "M", "least_direct_gap_eV": 4.17, "least_direct_gap_at": "near k = (0.32, 0, 0)", "band_gap_with_spin_orbit_eV": 3.25}, "measured": ["Measured on KLuS2 (R-3m): optical gap 4.03 eV (at room temperature, by photoluminescence excitation, on Eu-doped single-crystalline platelets)."], "ground_state": {"method": "r²SCAN+rVV10", "program": "dft", "energy_above_hull_meV_per_atom": 0, "band_gap_eV": 2.65, "magnetic_order": "none"}, "notes_on_the_results": {"notes": ["The gap with spin–orbit coupling is HSE06's, less the 0.06 eV that the coupling takes from the gap in r²SCAN on this structure."]}, "run_times": {"this_property": ["HSE06 single point with band energies (8 atoms, 72 k-points, bands at 1 k-point): 10 s on 16 vCPUs (Intel Xeon).", "r²SCAN single point, 2 runs (8 atoms): 5 s (72 k-points) and 8 s (300 k-points) on 4 vCPUs (Intel Xeon).", "r²SCAN single point with band energies, 3 runs (8 atoms, 72 k-points): from 7 s (bands at 28 k-points) to 10 s (bands at 56 k-points) on 4 vCPUs (Intel Xeon), summing to 26 s.", "r²SCAN+SOC single point with band energies (8 atoms, 72 k-points, with a search for the band edges over many further k-points): 10 s on 16 vCPUs (Intel Xeon).", "Together these used 7.9 vCPU-minutes.", "Of these, the runs added for a study of the band edges with spin–orbit coupling (methods run: r²SCAN, r²SCAN+SOC) used 5.3 vCPU-minutes.", "A calculation may also rest on runs that weren't added for it."]}}